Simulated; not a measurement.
{"formula": "CaThH4", "space_group": "P4/mmm", "property": "electric field gradients and quadrupole couplings", "method": {"name": "r²SCAN", "program": "dft", "known_error": "In our tests on 74 crystals, 83 quadrupole couplings of various elements lay typically 10% from the measured ones, and within 25% four times in five, though small ones can be far off."}, "notes": ["The gradients are for atoms at rest. Vzz is the tensor's principal value of largest size. A coupling is the size of eQVzz/h, for the isotope's tabulated quadrupole moment Q (Stone, IAEA, INDC(NDS)-0833, 2021).", "Spin–orbit coupling is left out, which can move the gradients at and beside Th. In our tests it moved some heavy elements' by next to nothing, and Bi's in Bi₂Se₃ by over half.", "We haven't compared a gradient at Th with measurement, so the known error doesn't cover it.", "Our tests had no ²H."], "caution": "Some of these results are doubtful; see the notes after them.", "values": {"sites": {"Ca": {"Vzz_1e21_V_per_m2": -1.14, "asymmetry": 0.0, "Vzz_axis": "along c", "isotope": "43Ca", "quadrupole_coupling_size_MHz": 1.13, "highest_NQR_line_MHz": 0.242}, "Th": {"Vzz_1e21_V_per_m2": 18.3, "asymmetry": 0.0, "isotope": "229Th", "quadrupole_coupling_size_MHz": 1374, "highest_NQR_line_MHz": 412}, "H": {"Vzz_1e21_V_per_m2": 0.2, "asymmetry": 0.87, "isotope": "2H", "quadrupole_coupling_size_MHz": 0.014, "highest_NQR_line_MHz": 0.013}}}, "structure": {"cell": {"a": 3.813, "c": 5.483}, "sites": [["Ca", "1a", 0, 0, 0], ["Th", "1d", 0.5, 0.5, 0.5], ["H", "4i", 0, 0.5, 0.2513]], "relaxed_in": "r²SCAN", "starting_structure": "a calculated one from the Alexandria database"}, "ground_state": {"method": "r²SCAN", "program": "dft", "energy_above_hull_meV_per_atom": 0, "magnetic_order": "none"}, "notes_on_the_results": {"notes": ["At Th and H, a coarser mesh of k-points may change the gradient by up to a quarter, or by 0.04 × 10²¹ V/m² where it is small.", "Where the asymmetry is near 1, Vzz's sign and axis say little."]}, "run_times": {"this_property": ["r²SCAN single point with electric field gradients (6 atoms, 4,840 k-points): 6 s on 16 vCPUs (Intel Xeon).", "r²SCAN single point with electric field gradients (6 atoms, 2,304 k-points): 13 s on 4 vCPUs (Intel Xeon).", "Together these used 2.5 vCPU-minutes."]}}